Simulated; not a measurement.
{"formula": "Pb2AuI7", "space_group": "P-1", "property": "large polarons", "method": {"name": "r²SCAN+rVV10, by Fröhlich's model and Feynman's solution of it, from the band masses, the Born charges and the vibrations at Γ, with the response to a field in r²SCAN", "program": "dft", "known_error": "In our tests on six simple semiconductors and halides, the electrons' coupling lay within 20% of the value that follows from measurements in five (listed by Devreese, arXiv:cond-mat/0004497) and was half of it in CuCl (whose measured phonon we took from memory), and holes, edges of d or f bands and compounds of Pb, Bi or Po weren't tested."}, "notes": ["Spin–orbit coupling is left out. Where an edge is made of the levels of Pb or Au or I, other than s levels, it can change that carrier's mass severalfold, and the other values change with the mass.", "Masses are in electron masses, at the polar phonons' energy from each band edge, and α is the Fröhlich coupling. The model leaves out short-range forces, which can trap a carrier whatever its α.", "Here k is in the reciprocal vectors of the cell that is given.", "The remaining notes are on the crystal's structure and ground state.", "With spin–orbit coupling a gap in r²SCAN+rVV10 is usually too narrow, so it needn't be nearer the real one than the gap without."], "caution": "Some of these results are doubtful; see the notes after them.", "values": {"electron_frohlich_coupling": null, "electron_polaron_binding_meV": null, "electron_polaron_mass_m_e": null, "hole_frohlich_coupling": null, "hole_polaron_binding_meV": null, "hole_polaron_mass_m_e": null, "mean_longitudinal_polar_phonon_meV": null}, "structure": {"cell": {"a": 4.53, "b": 7.454, "c": 12.251, "alpha": 76.01, "beta": 84.22, "gamma": 73.19}, "sites": [["Pb", "2i", 0.3413, 0.2267, 0.6415], ["Au", "1a", 0, 0, 0], ["I", "1b", 0, 0, 0.5], ["I", "2i", 0.0197, 0.8997, 0.8045], ["I", "2i", 0.2367, 0.2904, 0.9049], ["I", "2i", 0.3007, 0.4634, 0.3629]], "relaxed_in": "r²SCAN+rVV10", "starting_structure": "a calculated one from the Open Quantum Materials Database"}, "ground_state": {"method": "r²SCAN+rVV10", "program": "dft", "energy_above_hull_meV_per_atom": 0, "magnetic_order": "none"}, "notes_on_the_results": {"notes": ["A polar vibration is so soft that the coupling depends on small errors in the forces. The lowest polar one lies at 25 cm⁻¹, and its kinetic energy is 44% I, 35% Pb and 21% Au. Adding (2.5 meV)² to the square of each vibration's energy changes the coupling by more than our limit of 8%.", "ε∞ is 7.84 and ε₀ is 22.0, and 1/ε∞ − 1/ε₀, as a mean over directions, is 0.0840. The longitudinal polar modes that screen most lie between 7 and 14 meV. Of all this, only ε∞ counts as a value.", "Electrons, at the zone-boundary point k = (0.5, 0.5, 0): the conductivity mass is 0.56, and α uses ⟨√m⟩² = 0.91. Summed over the polar modes, α is 3.19, and with a mean phonon of 10 meV the length √(ħ/2mω) is 20.0 Å. The polaron is bound by 34.6 meV, and its mass is 1.8. With the band's anisotropy, the coupling is taken to add to the polaron's mass as α = 4.61 would in a round band. By direction and band, the masses run from about 0.21 to 6.0 or more, so one mass stands for them only roughly. None of these numbers for the electrons counts as a value, since they rest on that soft vibration.", "Holes, at a point near k = (0.12, 0.15, −0.1): the conductivity mass is 0.98, and α uses ⟨√m⟩² = 1.1. Summed over the polar modes, α is 3.35, and with a mean phonon of 10 meV the length √(ħ/2mω) is 18.2 Å. The polaron is bound by 36.3 meV, and its mass is 2.3. With the band's anisotropy, the coupling is taken to add to the polaron's mass as α = 3.80 would in a round band. By direction and band, the masses run from about 0.53 to 3.1 or more, so one mass stands for them only roughly. None of these numbers for the holes counts as a value, since they rest on that soft vibration, and since in r²SCAN+rVV10 another valley at the zone-boundary point k = (0.5, 0, 0), or a flat stretch of the band, lies within 0.05 eV of their edge, and the model leaves that out.", "With so narrow a calculated gap, ε∞ and a light band's mass can be far off, and the polarons' values with them.", "The remaining notes are on the crystal's structure and ground state.", "In our tests on compounds of Rh, Ir, Pd, Pt or Au with oxygen or a halogen, so narrow a gap in r²SCAN+rVV10 was typically 45 to 65% narrower than HSE06's, which may itself be too wide."]}, "run_times": {"this_property": ["r²SCAN+rVV10 finite-difference Γ-point phonons with their ground state (10 atoms, 64 k-points): 2.7 min on 16 vCPUs (AMD EPYC).", "r²SCAN DFPT permittivity and Born charges with their ground state (10 atoms, 64 k-points, 216-point k-mesh for the density and further k-points of its own for the field's response): 4.2 min on 16 vCPUs (AMD EPYC).", "r²SCAN+rVV10 single point with band energies, 4 runs (10 atoms, 30 k-points): from 7 s (bands at 44 k-points) to 23 s (bands at 392 k-points) on 16 vCPUs (AMD EPYC), summing to 53 s.", "r²SCAN+rVV10 single point with band energies, 4 runs (10 atoms, 30 k-points): from 18 s to 27 s (both of those: bands at 7 k-points) on 4 vCPUs (Intel Xeon), summing to 95 s.", "Together these used 2.2 vCPU-hours."]}}